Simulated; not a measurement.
{"material": "amorphous Nb₀.₉Hf₀.₁O₂.₁N₀.₂₃ on InAs", "family": "amorphous insulators on silicon, germanium and other cubic channels", "design": {"channel": "InAs", "host": "Nb", "guest": "Hf", "share": 0.1, "nitrogen": 0.1}, "what": "one periodic stack of amorphous Nb₀.₉Hf₀.₁O₂.₁N₀.₂₃ and InAs(001), with two interfaces", "formula": "Hf5In48Nb42As40N12O109", "method": "A stack is periodic, with two abrupt interfaces on InAs(001), and has no native oxide, interlayer, hydrogen or fixed charge. Both of the channel's faces end in In. The insulator has just enough extra anions to take the electrons of the faces' cut bonds. The insulator was melted and quenched between the faces by the learned potential PET-MAD, with every mass set to 25 u, under restraints that keep the channel whole, its back bonds free of anions, the anions apart and the film unpolarised. Then r²SCAN relaxed it for up to about eight steps at one k-point, with the channel's inner planes held, and lined up the two sides by the potentials at their atoms. The insulator's edges are medians over 6 cells of the glass alone, which PET-MAD quenched and r²SCAN relaxed. They are from PBE0 with 1/ε∞ of exact exchange, in one snapshot of PET-MAD's zero-point and 300 K vibrations. The channel's edges are HSE06's at r²SCAN's lattice, with the valence edge raised as spin–orbit coupling raises r²SCAN's. The code is our DFT code, but for the channel's lattice and spin–orbit shift and the glass's ε∞, which are VASP's.", "check_against_measurements": {"summary": "This method failed its check, against internal photoemission from one group on 12 channels and photoemission from seven groups on silicon. Between channels, a change in the insulator's conduction edge over the channel's valence edge was 0.68 eV off (root mean square), where 0.5 was allowed and predicting no change gives 0.70. A change of insulator was 0.69 eV off for electrons, against 0.64, and 0.87 for holes, against 0.92. Without silica, both were about twice as far off as predicting no change. Against internal photoemission, the conduction edges of insulators other than silica lay 0.5 eV too low on silicon, on average, and 0.5 eV too high on germanium. Barriers for holes were 0.7 eV too high on average, and Al₂O₃'s and HfO₂'s on silicon 0.9 to 2.3 eV too high. Nine of the alloy channels weren't compared, SiGe among them. The channel's gap, which the barrier for electrons subtracts, is unchecked, as are the density, the permittivity and the bonds.", "properties": {}}, "caveats": ["The potential feels no long-range field, and it sets where the ions near the interface end up, and so the interface's dipole. Melting eight pairs again in r²SCAN moved their mean barriers by up to 0.7 eV, and the standard errors leave that out.", "A stack has a gap if r²SCAN gives it over 0.3 eV at its one k-point. The others are averaged in, and the mean is unsound if they are the majority.", "By our own rule, a cell is partly crystallised if its cations' strongest Bragg peak is over half a perfect crystal's. Glassy ones have 0.15 to 0.4 of it, and some lie between.", "The hybrid's gaps of these glasses can miss those of real films by about 2 eV either way. Silica's is 9.9 eV against a measured 8.9 (Afanas'ev and Stesmans, 2000)."], "this_stack": {"electron_barrier_ev": 1.881, "hole_barrier_ev": 2.361, "r2scan_gap_at_one_k_point_ev": 1.221}, "mean_of_all_stacks": {"electron_barrier_ev": 1.987, "hole_barrier_ev": 2.255, "percent_with_a_gap": 90.0}, "partly_crystallised": false, "strongest_bragg_peak_of_the_cations": 0.224, "mean_atom_of_the_channel_faces": {"bonds_to_insulator_anions": 2.438, "bonds_to_insulator_cations": 0.062, "bonds_along_the_face": 0.0, "share_with_under_four_bonds": 0.0}, "largest_force_left_ev_angstrom": 0.229, "quench_ps": 13.8, "structure_from_learned_potential": {"lattice_angstrom": [[12.219, 0.0, 0.0], [0.0, 12.219, 0.0], [0.0, 0.0, 36.585]], "sites_fractional": [["In", 0.016, 0.0347, 0.4258], ["In", 0.286, 0.2529, 0.4114], ["In", 0.9857, 0.4913, 0.408], ["In", 0.2463, 0.7657, 0.4138], ["In", 0.4663, 0.949, 0.4228], ["In", 0.7394, 0.2703, 0.4237], ["In", 0.4805, 0.4919, 0.4086], ["In", 0.7226, 0.706, 0.4174], ["As", 0.1294, 0.3661, 0.3752], ["As", 0.3954, 0.1088, 0.3748], ["As", 0.1181, 0.8956, 0.3775], ["As", 0.3659, 0.6342, 0.3729], ["As", 0.6238, 0.3753, 0.3733], ["As", 0.8673, 0.1325, 0.3823], ["As", 0.6195, 0.8623, 0.3807], ["As", 0.8721, 0.6316, 0.3713], ["In", 0.9949, 0.2441, 0.3351], ["In", 0.2512, 0.0038, 0.334], ["In", 0.0058, 0.7603, 0.3341], ["In", 0.2455, 0.4982, 0.3334], ["In", 0.5026, 0.2482, 0.3326], ["In", 0.752, 0.9998, 0.3376], ["In", 0.5011, 0.7504, 0.3328], ["In", 0.7492, 0.4995, 0.3324], ["As", 0.125, 0.125, 0.2922], ["As", 0.375, 0.375, 0.2922], ["As", 0.125, 0.625, 0.2922], ["As", 0.375, 0.875, 0.2922], ["As", 0.625, 0.125, 0.2922], ["As", 0.875, 0.375, 0.2922], ["As", 0.625, 0.625, 0.2922], ["As", 0.875, 0.875, 0.2922], ["In", 0.0, 0.0, 0.2505], ["In", 0.25, 0.25, 0.2505], ["In", 0.0, 0.5, 0.2505], ["In", 0.25, 0.75, 0.2505], ["In", 0.5, 0.0, 0.2505], ["In", 0.75, 0.25, 0.2505], ["In", 0.5, 0.5, 0.2505], ["In", 0.75, 0.75, 0.2505], ["As", 0.125, 0.375, 0.2087], ["As", 0.375, 0.125, 0.2087], ["As", 0.125, 0.875, 0.2087], ["As", 0.375, 0.625, 0.2087], ["As", 0.625, 0.375, 0.2087], ["As", 0.875, 0.125, 0.2087], ["As", 0.625, 0.875, 0.2087], ["As", 0.875, 0.625, 0.2087], ["In", 0.0, 0.25, 0.167], ["In", 0.25, 0.0, 0.167], ["In", 0.0, 0.75, 0.167], ["In", 0.25, 0.5, 0.167], ["In", 0.5, 0.25, 0.167], ["In", 0.75, 0.0, 0.167], ["In", 0.5, 0.75, 0.167], ["In", 0.75, 0.5, 0.167], ["As", 0.125, 0.125, 0.1252], ["As", 0.375, 0.375, 0.1252], ["As", 0.125, 0.625, 0.1252], ["As", 0.375, 0.875, 0.1252], ["As", 0.625, 0.125, 0.1252], ["As", 0.875, 0.375, 0.1252], ["As", 0.625, 0.625, 0.1252], ["As", 0.875, 0.875, 0.1252], ["In", 0.0084, 0.9899, 0.0837], ["In", 0.2605, 0.2427, 0.0833], ["In", 0.0002, 0.4971, 0.0826], ["In", 0.2424, 0.7587, 0.0841], ["In", 0.4965, 0.0066, 0.0802], ["In", 0.7431, 0.2598, 0.0837], ["In", 0.5021, 0.4994, 0.0825], ["In", 0.7494, 0.7489, 0.0819], ["As", 0.1383, 0.3741, 0.0439], ["As", 0.3671, 0.1223, 0.0335], ["As", 0.1371, 0.8834, 0.0361], ["As", 0.3612, 0.6248, 0.0448], ["As", 0.6367, 0.3917, 0.0379], ["As", 0.8789, 0.1272, 0.0494], ["As", 0.6224, 0.8757, 0.0373], ["As", 0.8678, 0.6159, 0.0398], ["In", 0.0382, 0.2124, 0.0111], ["In", 0.2337, 0.0128, 0.9761], ["In", 0.0188, 0.728, 0.0059], ["In", 0.2389, 0.5072, 0.9976], ["In", 0.4826, 0.2825, 0.0035], ["In", 0.769, 0.0057, 0.0049], ["In", 0.461, 0.7633, 0.0024], ["In", 0.7436, 0.5303, 0.984], ["O", 0.3785, 0.892, 0.9734], ["O", 0.9993, 0.6897, 0.508], ["O", 0.5411, 0.2451, 0.9449], ["O", 0.1828, 0.8821, 0.8352], ["O", 0.3215, 0.2716, 0.9189], ["O", 0.3135, 0.1492, 0.6688], ["Nb", 0.5826, 0.0278, 0.8228], ["O", 0.9402, 0.0469, 0.9075], ["O", 0.4, 0.8079, 0.5349], ["Nb", 0.9207, 0.195, 0.5072], ["Nb", 0.1132, 0.6196, 0.4786], ["Nb", 0.3064, 0.4095, 0.4874], ["O", 0.9628, 0.3191, 0.9749], ["O", 0.3137, 0.4473, 0.6272], ["O", 0.2021, 0.917, 0.547], ["N", 0.8087, 0.857, 0.9073], ["N", 0.9783, 0.9128, 0.5426], ["Nb", 0.8342, 0.8823, 0.8519], ["Nb", 0.0537, 0.3474, 0.7148], ["O", 0.0645, 0.8571, 0.7717], ["Hf", 0.0424, 0.6065, 0.9255], ["Nb", 0.7817, 0.279, 0.8513], ["O", 0.6138, 0.1528, 0.534], ["Hf", 0.4442, 0.1643, 0.9045], ["O", 0.1878, 0.7705, 0.4867], ["O", 0.1069, 0.2404, 0.9031], ["O", 0.0754, 0.0423, 0.6145], ["O", 0.7091, 0.1494, 0.8188], ["Nb", 0.4857, 0.7275, 0.569], ["O", 0.7271, 0.7055, 0.9679], ["O", 0.9235, 0.0839, 0.6805], ["Nb", 0.7758, 0.9818, 0.7048], ["O", 0.9451, 0.6064, 0.8756], ["Nb", 0.2839, 0.8706, 0.5058], ["N", 0.2424, 0.5434, 0.4929], ["O", 0.5107, 0.2833, 0.6754], ["Nb", 0.1614, 0.5854, 0.7032], ["O", 0.949, 0.3378, 0.5243], ["O", 0.5976, 0.5235, 0.9518], ["N", 0.8346, 0.2612, 0.4716], ["N", 0.5287, 0.0827, 0.615], ["Hf", 0.5113, 0.1597, 0.4867], ["O", 0.416, 0.6581, 0.9573], ["O", 0.0348, 0.5003, 0.6977], ["Nb", 0.1669, 0.838, 0.8861], ["N", 0.0565, 0.4399, 0.9142], ["O", 0.0096, 0.5025, 0.4677], ["O", 0.375, 0.2596, 0.6132], ["O", 0.4592, 0.288, 0.8611], ["O", 0.2308, 0.5494, 0.7449], ["O", 0.6684, 0.2264, 0.8838], ["N", 0.9082, 0.3051, 0.7209], ["O", 0.3541, 0.2127, 0.4709], ["O", 0.3558, 0.8432, 0.449], ["O", 0.8633, 0.2598, 0.9041], ["O", 0.3368, 0.056, 0.9279], ["O", 0.3219, 0.3808, 0.542], ["O", 0.407, 0.7253, 0.6159], ["O", 0.4689, 0.8213, 0.7216], ["O", 0.1102, 0.6054, 0.9769], ["O", 0.2961, 0.238, 0.7417], ["O", 0.8985, 0.9361, 0.9764], ["Nb", 0.6681, 0.0075, 0.633], ["O", 0.2705, 0.6231, 0.6676], ["O", 0.7106, 0.8948, 0.6654], ["N", 0.1229, 0.2088, 0.6906], ["O", 0.4102, 0.4262, 0.9829], ["Nb", 0.0807, 0.0164, 0.5625], ["O", 0.4798, 0.0762, 0.8553], ["O", 0.4476, 0.548, 0.5862], ["O", 0.5549, 0.8137, 0.9245], ["O", 0.4188, 0.4281, 0.725], ["N", 0.7239, 0.1096, 0.6632], ["O", 0.5605, 0.6459, 0.5286], ["Nb", 0.6965, 0.2344, 0.9359], ["O", 0.537, 0.3324, 0.5738], ["Nb", 0.3926, 0.5874, 0.6389], ["Nb", 0.4959, 0.9468, 0.7396], ["O", 0.7619, 0.0039, 0.5925], ["O", 0.6333, 0.5333, 0.7388], ["O", 0.7046, 0.6397, 0.8878], ["Nb", 0.8168, 0.2491, 0.6839], ["O", 0.4495, 0.5063, 0.889], ["O", 0.7834, 0.8577, 0.5225], ["O", 0.1578, 0.6916, 0.8963], ["O", 0.1249, 0.6466, 0.429], ["O", 0.1337, 0.98, 0.7026], ["O", 0.8069, 0.0766, 0.5081], ["Nb", 0.211, 0.3721, 0.9077], ["O", 0.8363, 0.4307, 0.4296], ["O", 0.5097, 0.9257, 0.7928], ["O", 0.0955, 0.7247, 0.7052], ["O", 0.7699, 0.5554, 0.8036], ["O", 0.3486, 0.4072, 0.4347], ["Nb", 0.4171, 0.4198, 0.847], ["O", 0.3466, 0.013, 0.7386], ["O", 0.6659, 0.9449, 0.7366], ["O", 0.0969, 0.0806, 0.8503], ["Nb", 0.5146, 0.1747, 0.5703], ["O", 0.139, 0.2668, 0.6219], ["O", 0.512, 0.5411, 0.6646], ["Nb", 0.6821, 0.2055, 0.7696], ["Nb", 0.3992, 0.3952, 0.5839], ["O", 0.8221, 0.7421, 0.833], ["O", 0.9456, 0.1143, 0.5578], ["N", 0.138, 0.0733, 0.7734], ["Nb", 0.8132, 0.5931, 0.8548], ["O", 0.2606, 0.4175, 0.8625], ["Nb", 0.4662, 0.1476, 0.6607], ["Nb", 0.9565, 0.8997, 0.932], ["O", 0.6139, 0.333, 0.7498], ["O", 0.7955, 0.4303, 0.8632], ["O", 0.4782, 0.4452, 0.493], ["N", 0.695, 0.9397, 0.8438], ["O", 0.8839, 0.5328, 0.9461], ["Hf", 0.8685, 0.4213, 0.4844], ["O", 0.5893, 0.813, 0.5826], ["O", 0.7502, 0.3631, 0.9544], ["O", 0.3272, 0.8619, 0.8929], ["Nb", 0.0043, 0.1575, 0.8806], ["O", 0.8118, 0.7201, 0.4645], ["Nb", 0.6982, 0.7567, 0.9229], ["Nb", 0.2479, 0.292, 0.6528], ["O", 0.9773, 0.7492, 0.948], ["Nb", 0.2024, 0.1543, 0.4846], ["Nb", 0.0825, 0.9735, 0.8097], ["O", 0.5214, 0.0147, 0.4694], ["Nb", 0.2196, 0.0966, 0.732], ["O", 0.714, 0.3586, 0.6798], ["O", 0.154, 0.1274, 0.5342], ["O", 0.7437, 0.3367, 0.8008], ["O", 0.9186, 0.2211, 0.84], ["O", 0.2168, 0.4018, 0.6898], ["O", 0.1133, 0.1211, 0.9739], ["Nb", 0.8367, 0.9861, 0.5472], ["O", 0.515, 0.0404, 0.6914], ["O", 0.7369, 0.1172, 0.9625], ["Nb", 0.4517, 0.5207, 0.943], ["O", 0.56, 0.1193, 0.7728], ["O", 0.1737, 0.1296, 0.4332], ["O", 0.765, 0.1432, 0.7317], ["O", 0.0302, 0.1269, 0.4779], ["O", 0.1827, 0.316, 0.4842], ["Nb", 0.9236, 0.385, 0.9338], ["Nb", 0.6592, 0.4703, 0.7838], ["O", 0.5943, 0.2422, 0.4519], ["Nb", 0.4323, 0.9199, 0.9255], ["O", 0.1278, 0.9146, 0.9314], ["O", 0.2646, 0.484, 0.9385], ["O", 0.3455, 0.4042, 0.7983], ["O", 0.5962, 0.5955, 0.4443], ["O", 0.7259, 0.4821, 0.5038], ["Nb", 0.0289, 0.1478, 0.6522], ["Hf", 0.5683, 0.4233, 0.7014], ["O", 0.2738, 0.0121, 0.4868], ["O", 0.9603, 0.9008, 0.4598], ["O", 0.5363, 0.031, 0.9209], ["O", 0.125, 0.3616, 0.7579], ["Nb", 0.2952, 0.3893, 0.7512], ["O", 0.9218, 0.261, 0.644], ["O", 0.0068, 0.8553, 0.878], ["Nb", 0.0457, 0.8672, 0.722], ["N", 0.8977, 0.8916, 0.7148], ["Nb", 0.9042, 0.8057, 0.4935], ["Nb", 0.5915, 0.5426, 0.4935], ["O", 0.405, 0.1496, 0.5391], ["O", 0.543, 0.4775, 0.8162], ["O", 0.927, 0.9691, 0.8191]]}, "structure_after_r2scan": {"lattice_angstrom": [[12.219, 0.0, 0.0], [0.0, 12.219, 0.0], [0.0, 0.0, 36.585]], "sites_fractional": [["In", 0.0155, 0.0352, 0.4254], ["In", 0.2802, 0.2592, 0.4102], ["In", 0.9838, 0.4943, 0.4108], ["In", 0.2474, 0.7616, 0.4118], ["In", 0.4638, 0.9444, 0.4225], ["In", 0.735, 0.2632, 0.427], ["In", 0.4834, 0.4938, 0.412], ["In", 0.7246, 0.7023, 0.4205], ["As", 0.1253, 0.3719, 0.3756], ["As", 0.3953, 0.1109, 0.3766], ["As", 0.1191, 0.8961, 0.3775], ["As", 0.3699, 0.63, 0.373], ["As", 0.6252, 0.3755, 0.3765], ["As", 0.8654, 0.1323, 0.3828], ["As", 0.6227, 0.8603, 0.3824], ["As", 0.8726, 0.6341, 0.3726], ["In", 0.9938, 0.2438, 0.3356], ["In", 0.2533, 0.0057, 0.3344], ["In", 0.0065, 0.7609, 0.3344], ["In", 0.2457, 0.4983, 0.3333], ["In", 0.5043, 0.2498, 0.334], ["In", 0.7523, 0.0002, 0.3379], ["In", 0.5032, 0.7513, 0.3335], ["In", 0.7497, 0.4999, 0.3338], ["As", 0.125, 0.125, 0.2922], ["As", 0.375, 0.375, 0.2922], ["As", 0.125, 0.625, 0.2922], ["As", 0.375, 0.875, 0.2922], ["As", 0.625, 0.125, 0.2922], ["As", 0.875, 0.375, 0.2922], ["As", 0.625, 0.625, 0.2922], ["As", 0.875, 0.875, 0.2922], ["In", 0.0, 0.0, 0.2505], ["In", 0.25, 0.25, 0.2505], ["In", 0.0, 0.5, 0.2505], ["In", 0.25, 0.75, 0.2505], ["In", 0.5, 0.0, 0.2505], ["In", 0.75, 0.25, 0.2505], ["In", 0.5, 0.5, 0.2505], ["In", 0.75, 0.75, 0.2505], ["As", 0.125, 0.375, 0.2087], ["As", 0.375, 0.125, 0.2087], ["As", 0.125, 0.875, 0.2087], ["As", 0.375, 0.625, 0.2087], ["As", 0.625, 0.375, 0.2087], ["As", 0.875, 0.125, 0.2087], ["As", 0.625, 0.875, 0.2087], ["As", 0.875, 0.625, 0.2087], ["In", 0.0, 0.25, 0.167], ["In", 0.25, 0.0, 0.167], ["In", 0.0, 0.75, 0.167], ["In", 0.25, 0.5, 0.167], ["In", 0.5, 0.25, 0.167], ["In", 0.75, 0.0, 0.167], ["In", 0.5, 0.75, 0.167], ["In", 0.75, 0.5, 0.167], ["As", 0.125, 0.125, 0.1252], ["As", 0.375, 0.375, 0.1252], ["As", 0.125, 0.625, 0.1252], ["As", 0.375, 0.875, 0.1252], ["As", 0.625, 0.125, 0.1252], ["As", 0.875, 0.375, 0.1252], ["As", 0.625, 0.625, 0.1252], ["As", 0.875, 0.875, 0.1252], ["In", 0.0094, 0.9883, 0.0837], ["In", 0.263, 0.2405, 0.0827], ["In", 0.9996, 0.4969, 0.0825], ["In", 0.2438, 0.7576, 0.0836], ["In", 0.4964, 0.0053, 0.0797], ["In", 0.7445, 0.2582, 0.0837], ["In", 0.503, 0.4973, 0.0827], ["In", 0.7502, 0.7478, 0.0817], ["As", 0.138, 0.3728, 0.0446], ["As", 0.3665, 0.1169, 0.0328], ["As", 0.1366, 0.8814, 0.0354], ["As", 0.3589, 0.6181, 0.0455], ["As", 0.6366, 0.3892, 0.0381], ["As", 0.8783, 0.1233, 0.0498], ["As", 0.6203, 0.8703, 0.0374], ["As", 0.865, 0.612, 0.0395], ["In", 0.0392, 0.2082, 0.0131], ["In", 0.2237, 0.0026, 0.9736], ["In", 0.0186, 0.723, 0.0068], ["In", 0.2403, 0.5008, 0.9974], ["In", 0.4834, 0.2779, 0.0034], ["In", 0.7677, 0.9992, 0.0063], ["In", 0.4638, 0.7504, 0.0028], ["In", 0.7391, 0.5225, 0.984], ["O", 0.3828, 0.8805, 0.9743], ["O", 0.0039, 0.6936, 0.5098], ["O", 0.5403, 0.2444, 0.9458], ["O", 0.181, 0.8604, 0.836], ["O", 0.3195, 0.2632, 0.9235], ["O", 0.3106, 0.1212, 0.6737], ["Nb", 0.5834, 0.0098, 0.8274], ["O", 0.9371, 0.0379, 0.9099], ["O", 0.4139, 0.8305, 0.5376], ["Nb", 0.9241, 0.1993, 0.508], ["Nb", 0.1179, 0.62, 0.4819], ["Nb", 0.3047, 0.4006, 0.489], ["O", 0.9557, 0.3126, 0.9783], ["O", 0.3145, 0.4065, 0.6292], ["O", 0.2113, 0.9234, 0.5461], ["N", 0.8062, 0.8416, 0.9082], ["N", 0.9823, 0.9137, 0.5403], ["Nb", 0.8386, 0.8641, 0.8521], ["Nb", 0.0468, 0.3215, 0.7137], ["O", 0.0611, 0.8324, 0.7737], ["Hf", 0.0384, 0.5963, 0.9274], ["Nb", 0.7787, 0.265, 0.8524], ["O", 0.6044, 0.1118, 0.5367], ["Hf", 0.4409, 0.1567, 0.9079], ["O", 0.2055, 0.7608, 0.4943], ["O", 0.1039, 0.2305, 0.9017], ["O", 0.0741, 0.0255, 0.6136], ["O", 0.7059, 0.1325, 0.8212], ["Nb", 0.5029, 0.7539, 0.5703], ["O", 0.7097, 0.6956, 0.9668], ["O", 0.9184, 0.0618, 0.6801], ["Nb", 0.7709, 0.958, 0.7055], ["O", 0.939, 0.5896, 0.8775], ["Nb", 0.2958, 0.8745, 0.5036], ["N", 0.24, 0.5332, 0.497], ["O", 0.5024, 0.2592, 0.6759], ["Nb", 0.1595, 0.561, 0.699], ["O", 0.9491, 0.3419, 0.5256], ["O", 0.5949, 0.5058, 0.9509], ["N", 0.8333, 0.2675, 0.4737], ["N", 0.524, 0.0459, 0.619], ["Hf", 0.505, 0.1373, 0.4898], ["O", 0.4228, 0.6484, 0.957], ["O", 0.0345, 0.4738, 0.6946], ["Nb", 0.166, 0.8271, 0.8872], ["N", 0.0567, 0.4287, 0.9184], ["O", 0.0102, 0.5066, 0.4698], ["O", 0.3696, 0.2165, 0.6149], ["O", 0.4459, 0.2663, 0.861], ["O", 0.2264, 0.5285, 0.7414], ["O", 0.6636, 0.2188, 0.8844], ["N", 0.9013, 0.282, 0.7215], ["O", 0.3526, 0.2044, 0.4758], ["O", 0.3541, 0.8349, 0.4488], ["O", 0.8571, 0.2494, 0.9065], ["O", 0.3289, 0.0454, 0.9265], ["O", 0.3138, 0.349, 0.5408], ["O", 0.4277, 0.6923, 0.611], ["O", 0.4631, 0.798, 0.7283], ["O", 0.1101, 0.6002, 0.9783], ["O", 0.2863, 0.2157, 0.744], ["O", 0.895, 0.9265, 0.9777], ["Nb", 0.6714, 0.9793, 0.6315], ["O", 0.2666, 0.5929, 0.6614], ["O", 0.712, 0.8705, 0.6655], ["N", 0.1175, 0.1818, 0.6912], ["O", 0.4075, 0.422, 0.9845], ["Nb", 0.0871, 0.0119, 0.5608], ["O", 0.4846, 0.0503, 0.8628], ["O", 0.443, 0.4959, 0.5873], ["O", 0.5523, 0.811, 0.9187], ["O", 0.4156, 0.401, 0.7268], ["N", 0.715, 0.0849, 0.6645], ["O", 0.5708, 0.6539, 0.5367], ["Nb", 0.6973, 0.2275, 0.9369], ["O", 0.528, 0.2895, 0.5745], ["Nb", 0.3945, 0.553, 0.635], ["Nb", 0.4927, 0.925, 0.7447], ["O", 0.7754, 0.9984, 0.5942], ["O", 0.6294, 0.5086, 0.7386], ["O", 0.6996, 0.6228, 0.8871], ["Nb", 0.8117, 0.2218, 0.6839], ["O", 0.4447, 0.4856, 0.8885], ["O", 0.7852, 0.8642, 0.5222], ["O", 0.1523, 0.6817, 0.8978], ["O", 0.1315, 0.6503, 0.4328], ["O", 0.1327, 0.9536, 0.7051], ["O", 0.8065, 0.0856, 0.5094], ["Nb", 0.2084, 0.3607, 0.9095], ["O", 0.8343, 0.4364, 0.4318], ["O", 0.5088, 0.9072, 0.7979], ["O", 0.0932, 0.7001, 0.7043], ["O", 0.7609, 0.538, 0.8042], ["O", 0.357, 0.4015, 0.4369], ["Nb", 0.4093, 0.4006, 0.8466], ["O", 0.3411, 0.9903, 0.7436], ["O", 0.6621, 0.9211, 0.7377], ["O", 0.0973, 0.0547, 0.8531], ["Nb", 0.5042, 0.1322, 0.5731], ["O", 0.1369, 0.2435, 0.6235], ["O", 0.5059, 0.5117, 0.6646], ["Nb", 0.6803, 0.1829, 0.7708], ["Nb", 0.39, 0.3513, 0.5839], ["O", 0.8259, 0.7256, 0.8324], ["O", 0.95, 0.114, 0.5578], ["N", 0.1337, 0.0533, 0.7753], ["Nb", 0.8097, 0.5788, 0.8545], ["O", 0.2542, 0.4021, 0.8637], ["Nb", 0.4643, 0.1187, 0.6636], ["Nb", 0.9501, 0.8887, 0.9329], ["O", 0.6086, 0.3079, 0.7511], ["O", 0.7941, 0.4156, 0.8629], ["O", 0.4783, 0.4532, 0.4976], ["N", 0.6973, 0.9215, 0.8462], ["O", 0.8818, 0.523, 0.9475], ["Hf", 0.8668, 0.4266, 0.4861], ["O", 0.5991, 0.843, 0.5901], ["O", 0.7486, 0.354, 0.957], ["O", 0.3184, 0.8506, 0.8965], ["Nb", 0.0054, 0.14, 0.8804], ["O", 0.8126, 0.7157, 0.4677], ["Nb", 0.6905, 0.7441, 0.9208], ["Nb", 0.2467, 0.2617, 0.6546], ["O", 0.973, 0.7394, 0.9497], ["Nb", 0.1983, 0.1535, 0.4827], ["Nb", 0.0804, 0.9514, 0.8101], ["O", 0.4913, 0.9903, 0.4748], ["Nb", 0.2171, 0.0722, 0.7333], ["O", 0.7073, 0.3301, 0.681], ["O", 0.1517, 0.1302, 0.5322], ["O", 0.7409, 0.3171, 0.8011], ["O", 0.9153, 0.203, 0.8418], ["O", 0.2164, 0.3739, 0.691], ["O", 0.1185, 0.126, 0.9747], ["Nb", 0.8403, 0.9912, 0.5469], ["O", 0.506, 0.0222, 0.6985], ["O", 0.7328, 0.1125, 0.965], ["Nb", 0.4495, 0.5089, 0.9423], ["O", 0.5597, 0.096, 0.7759], ["O", 0.1694, 0.1362, 0.4308], ["O", 0.762, 0.1185, 0.733], ["O", 0.0258, 0.1261, 0.4768], ["O", 0.1788, 0.3161, 0.4788], ["Nb", 0.9211, 0.3736, 0.9361], ["Nb", 0.6542, 0.4488, 0.7839], ["O", 0.5952, 0.2073, 0.4543], ["Nb", 0.4318, 0.9144, 0.9272], ["O", 0.1213, 0.9052, 0.9328], ["O", 0.2645, 0.4772, 0.9386], ["O", 0.3335, 0.3869, 0.7986], ["O", 0.5926, 0.5988, 0.4489], ["O", 0.7214, 0.4822, 0.5063], ["Nb", 0.0237, 0.1264, 0.6515], ["Hf", 0.5631, 0.3969, 0.7022], ["O", 0.2474, 0.0027, 0.4812], ["O", 0.9611, 0.8985, 0.4592], ["O", 0.5312, 0.0305, 0.9309], ["O", 0.1152, 0.3437, 0.757], ["Nb", 0.2867, 0.3681, 0.7509], ["O", 0.9184, 0.2423, 0.645], ["O", 1.0, 0.8451, 0.879], ["Nb", 0.0448, 0.8406, 0.7235], ["N", 0.8975, 0.873, 0.7167], ["Nb", 0.9076, 0.8078, 0.4944], ["Nb", 0.5902, 0.5497, 0.4984], ["O", 0.3936, 0.1108, 0.5421], ["O", 0.5376, 0.4528, 0.8164], ["O", 0.9247, 0.9545, 0.8195]]}, "definitions": "The barrier for holes is the channel's valence edge less the insulator's, and that for electrons is the insulator's conduction edge less the channel's. By our own rule, the glass's valence edge passes over one filled level for every 20 anions, which in oxides usually puts it 0.2 to 0.7 eV under the highest, and with nitrogen can put it further. Its conduction edge passes over up to as many empty levels that are spread over fewer than ten atoms.", "run_times": ["r²SCAN and HSE06 on the channel's crystal in our DFT code (8 atoms): 52 s on 16 vCPUs (AMD EPYC).", "melt, quench and vibrations of the glass with PET-MAD, 6 runs (100 atoms): 1,738 to 2,160 s each on 4 vCPUs (AMD EPYC).", "r²SCAN relaxation of the glass in our DFT code, 6 runs (100 atoms): 207 to 495 s each on 16 vCPUs (AMD EPYC, Intel Xeon).", "levels of the glass in our DFT code, once with HSE06 and twice with dielectric-dependent PBE0, 6 runs (100 atoms): 319 to 639 s each on 16 vCPUs (AMD EPYC, Intel Xeon).", "melt and quench of the insulator on the channel with PET-MAD, 10 runs (256 atoms): 662 to 1,524 s each on 16 vCPUs (AMD EPYC, Intel Xeon).", "r²SCAN relaxation of the stack in our DFT code, 10 runs (256 atoms): 535 to 1,210 s each on 16 vCPUs (AMD EPYC, Intel Xeon)."]}